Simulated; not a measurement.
{"formula": "YInSe2", "space_group": "R-3m", "property": "relaxed structure and formation energy", "method": {"name": "r²SCAN+rVV10", "program": "dft"}, "notes": ["A learned potential took the relaxation's first steps, and DFT finished it. No distortion of lower symmetry was looked for, except any that an order of spins or orbitals brings, so the crystal may be unstable against one.", "The hull is built from a list of measured and predicted phases of these elements, in the same method. Most of those were relaxed by a learned potential and then loosely by DFT, which in a few left the potential's cell as it was.", "In our tests the cohesive energies of 22 transition metals missed by 0.4 eV per atom on average, and a compound carries its elements' errors in proportion.", "The formation energy is relative to hcp Y (ferromagnetic in r²SCAN+rVV10, unlike the real metal; the moments lower that metal by about 40 meV per Y atom), fcc In and trigonal Se.", "Our list of phases has no other structure of this formula, so none was compared."], "caution": "Some of these results are doubtful; see the notes after them.", "values": {"formation_energy_eV_per_atom": -1.5, "energy_above_hull_meV_per_atom": 33, "cohesive_energy_eV_per_atom": 4.6, "band_gap_eV": 0.87, "gap_is_direct": false, "least_direct_gap_eV": 1.85, "density_g_per_cm3": 5.36, "volume_Å3_per_atom": 28.02, "magnetic_order": "none", "dimensions_of_bonding": 3, "is_polar": false, "nearest_neighbours_Å": {"Y–Se": 2.87, "In–Se": 3.25}, "neighbours": {"Y": "6 Se at 2.87 Å [YSe₆ octahedron]", "In": "6 Se at 3.25 Å [InSe₆ octahedron, angles 78 to 102°]", "Se": "3 Y at 2.87 Å and 3 In at 3.25 Å"}, "lowest_mixture_of_other_formulas": [{"formula": "Y2Se3", "space_group": "Fddd", "share_of_atoms": 0.625, "formation_energy_eV_per_atom": -2.192, "structure_is_from": "the Materials Project"}, {"formula": "InSe", "space_group": "R3m", "share_of_atoms": 0.25, "formation_energy_eV_per_atom": -0.654, "structure_is_from": "the Materials Project"}, {"formula": "In", "share_of_atoms": 0.125}], "energy_above_that_mixture_meV_per_atom": 33}, "structure": {"cell": {"a": 4.107, "c": 23.024}, "sites": [["Y", "3a", 0, 0, 0], ["In", "3b", 0, 0, 0.5], ["Se", "6c", 0, 0, 0.2633]], "relaxed_in": "r²SCAN+rVV10", "before_relaxation": {"source": "a calculated one, made by putting other elements into a structure from the Materials Project or the Crystallography Open Database and relaxing it with the learned potential PET-OMat", "space_group": "R-3m", "cell": {"a": 4.148, "c": 23.32}, "sites": [["Y", "3a", 0, 0, 0], ["In", "3b", 0, 0, 0.5], ["Se", "6c", 0, 0, 0.264]]}}, "notes_on_the_results": {"notes": ["Through its 6 Se, Y shares edges with 6 Y and 6 In, and corners with 6 In. Through its 6 Se, In shares edges with 6 Y and 6 In, and corners with 6 Y.", "The relaxed crystal is itself among the listed phases, one built by analogy with a form of TlYSe₂.", "No moments survive from a start with parallel spins.", "The band gap is indirect, from the zone-boundary point k = (0, 0, 1.5) to the zone-boundary point k = (0, 0.5, 1). The least direct gap lies at the zone-boundary point k = (0, 0, 1.5). Here k is in the reciprocal axes of the conventional cell.", "At its size, the gap in r²SCAN+rVV10 is typically 20 to 40% too narrow, by our tests, and can be under half the real one."], "on_the_method": {"known_error": "On compounds with a large volume per atom in our tests, it missed measured formation enthalpies by 0.06 eV per atom and volumes by 1.7% on average. Its competing phases and elements may have used any of our builds. Put on one zero, their energies agreed within 0.13 meV per atom in nine of ten, but about one magnetic run in fifty ended in another state."}}, "run_times": {"relaxation_and_ground_state": ["r²SCAN+rVV10 single point (4 atoms, 100 k-points, spin-polarised): 8 s on 4 vCPUs (AMD EPYC).", "r²SCAN+rVV10 relaxation, 2 runs (4 atoms): 8 s (100 k-points, 5 steps) and 8 s (392 k-points, 3 steps) on 4 vCPUs (AMD EPYC).", "r²SCAN+rVV10 single point with band energies, 2 runs (4 atoms, 242 k-points): 8 s (bands at 53 k-points) and 10 s (bands at 150 k-points) on 4 vCPUs (AMD EPYC).", "Together these used 2.8 vCPU-minutes."]}}